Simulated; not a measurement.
{"formula": "TlSnVCl6", "space_group": "P312", "property": "Mössbauer parameters", "of": {"nucleus": "119Sn"}, "method": {"name": "r²SCAN+rVV10", "program": "dft", "known_error": "In our tests its isomer shifts missed 27 measured ones by 0.12 mm/s on average, and its splittings were typically a quarter off, and too large for tin(II)."}, "notes": ["The parameters are for atoms at rest. Velocities are for the γ ray of 23.87 keV. They are calculated without the U, on the structure and in the magnetic order that r²SCAN+U+rVV10 gave. The splitting has the sign of eQVzz, for the excited level's tabulated quadrupole moment Q of −132 mb (Stone, IAEA, INDC(NDS)-0833, 2021).", "The hyperfine field rests on the calculated magnetic order, leaves out its orbital and dipolar parts, and isn't given as a value. At Sb in Pd₂MnSb it was 15% too large (Phys. Rev. C 13, OSTI 7362589).", "The isomer shift is against CaSnO₃ or SnO₂, from the density at the nucleus by a straight line that is fitted to the measured shifts of 27 sites. How well it ranks similar crystals hasn't been tested.", "Spin–orbit coupling is left out, which can move the gradients at and beside Tl and Sn. In our tests it moved some heavy elements' by next to nothing, and Bi's in Bi₂Se₃ by over half.", "The gradients are those of the magnetic state, whose order, uneven filling of the orbitals or slight distortion can give a site a gradient or an asymmetry that the structure's symmetry forbids.", "The remaining notes are on the crystal's structure and ground state.", "In our tests on five chlorides and bromides, the gap in r²SCAN with a U was up to 1.5 eV too narrow.", "r²SCAN+U+rVV10 can choose the wrong magnetic order, or give one to a crystal that really has none."], "caution": "The crystal's structure or ground state is in some doubt; see the notes after the results.", "structure": {"cell": {"a": 6.895, "c": 6.452}, "sites": [["Tl", "1a", 0, 0, 0], ["Sn", "1d", "1/3", "2/3", 0.5], ["V", "1f", "2/3", "1/3", 0.5], ["Cl", "6l", 0.3903, 0.044, 0.7172]], "relaxed_in": "r²SCAN+U+rVV10 (U = 1 eV on V)", "starting_structure": "a calculated one from the Alexandria database"}, "values": {"sites": {"Sn": {"isomer_shift_mm_per_s": 4.21, "quadrupole_splitting_mm_per_s": -0.3, "Vzz_1e21_V_per_m2": 3.64, "asymmetry": 0, "Vzz_axis": "along c", "contact_hyperfine_field_T": null}}}, "ground_state": {"method": "r²SCAN+U+rVV10", "program": "dft", "energy_above_hull_meV_per_atom": 85, "magnetic_order": "ferromagnetic", "kind_of_order_is_decided_in_this_method": false}, "notes_on_the_results": {"notes": ["At Sn the calculation gives a contact hyperfine field of −45.0 T, counted as positive along the crystal's net spin moment.", "By Löwdin's projections, Sn's valence shell holds 1.92 s and 1.32 p electrons, of which the p orbital along the axis of Vzz holds 0.40 electrons, and the two across it 0.46 each on average. These counts move charge from anions to cations, so they compare only between sites with like neighbours, and to about 0.03 electron. In our tests an imbalance of under 0.2 electron followed the gradient poorly. In a few test crystals an s electron was worth about +3.6 mm/s of shift, and a p electron −0.4.", "The remaining notes are on the crystal's structure and ground state.", "The magnetic order is undecided, since the lowest states are too close to rank with confidence.", "The gap depends on the order: in r²SCAN+U+rVV10 and on the same k-points, another state, with opposed spins and no net moment, has a gap that is 0.08 eV wider.", "The electrons with a U may settle in several states, and this is the lowest that a search found in this cell."]}, "run_times": {"this_property": ["r²SCAN+rVV10 single point, 3 runs (9 atoms, spin-polarised): from 52 s (4×4×4 k-mesh) to 91 s (150 k-points) on 4 vCPUs (Intel Xeon), summing to 3.7 min.", "r²SCAN+rVV10 single point with electric field gradients (9 atoms, 150 k-points, spin-polarised): 73 s on 4 vCPUs (Intel Xeon).", "Together these used 20 vCPU-minutes."]}}